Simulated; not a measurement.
{"formula": "YZrIn2", "space_group": "P4/mmm", "property": "a calculation that gave no result", "of": {"calculation": "magnetocrystalline anisotropy", "settings": {"functional": "r2SCAN", "self-consistent": false}}, "method": {"name": "magnetocrystalline anisotropy, for the crystal as relaxed in r²SCAN", "program": "dft"}, "notes": ["The remaining notes are on the crystal's structure and ground state.", "r²SCAN can give a metal moments that are too large, or that the real one lacks, and can choose the wrong order."], "caution": "The crystal's structure or ground state is in some doubt; see the notes after the results.", "structure": {"cell": {"a": 3.271, "c": 8.926}, "sites": [["Y", "1a", 0, 0, 0], ["Zr", "1b", 0, 0, 0.5], ["In", "2h", 0.5, 0.5, 0.2614]], "relaxed_in": "r²SCAN", "starting_structure": "a calculated one from the Alexandria database"}, "ground_state": {"method": "r²SCAN", "program": "dft", "energy_above_hull_meV_per_atom": 38, "magnetic_order": "antiferromagnetic", "kind_of_order_is_decided_in_this_method": false}, "notes_on_the_results": {"notes": ["The anisotropy is not settled, since the spins' response to spin–orbit coupling could not be solved.", "The remaining notes are on the crystal's structure and ground state.", "The magnetic order is undecided, since the lowest states are too close to rank with confidence."]}, "run_times": {"this_calculation": ["r²SCAN single point with force-theorem magnetic anisotropy, stopped by an error (8 atoms, 288 k-points, spin-polarised): 33 s on 16 vCPUs (AMD EPYC)."]}}